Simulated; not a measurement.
{"formula": "Na2LiTlBr4", "space_group": "Cmcm", "property": "spin–orbit splittings at the band edges", "method": {"name": "r²SCAN with spin–orbit coupling", "program": "dft", "known_error": "In our tests on 11 semiconductors with no atom heavier than tellurium, r²SCAN's split-off energies were typically 5% under the measured ones (in Carrier and Wei, arXiv:cond-mat/0403409), while its gaps are usually too narrow, and its spin splittings have had only one test against measurement (Sakano et al., arXiv:1205.3005)."}, "notes": ["The bands, and so the gap, were made self-consistent with spin–orbit coupling, with no atom moved.", "The crystal has an inversion, which with time reversal keeps every level twofold, so no band's spins are split.", "Coordinates of k are in the reciprocal axes of the conventional cell.", "The remaining notes are on the crystal's structure and ground state.", "Without spin–orbit coupling, the gap in r²SCAN+rVV10 of a halide of Tl or Pb is typically about 10% too narrow.", "With spin–orbit coupling a gap in r²SCAN+rVV10 is usually too narrow, so it needn't be nearer the real one than the gap without."], "values": {"r²SCAN_gap_without_the_coupling_eV": 4.49, "r²SCAN_gap_with_the_coupling_eV": 4.04, "valence_top_at": "near k = (0.22, 0, 0)", "conduction_bottom_at": "near k = (0.54, 0, 0)", "valence_spin_splitting_meV": 0, "valence_spin_splitting_coefficient_α_eV_Å": 0, "conduction_spin_splitting_meV": 0, "conduction_spin_splitting_coefficient_α_eV_Å": 0}, "structure": {"cell": {"a": 4.234, "b": 14.358, "c": 14.499}, "sites": [["Na", "8f", 0, 0.3723, 0.0503], ["Li", "4c", 0, 0.8429, 0.25], ["Tl", "4c", 0, 0.1173, 0.25], ["Br", "4a", 0, 0, 0], ["Br", "4c", 0, 0.4355, 0.25], ["Br", "8f", 0, 0.2623, 0.6163]], "relaxed_in": "r²SCAN+rVV10", "starting_structure": "a calculated one from the Alexandria database"}, "ground_state": {"method": "r²SCAN+rVV10", "program": "dft", "energy_above_hull_meV_per_atom": 26, "magnetic_order": "none"}, "notes_on_the_results": {"notes": ["Without the coupling, neither edge is a threefold level that lies clear of the other bands, so no split-off energy is given."]}, "run_times": {"this_property": ["r²SCAN single point, 2 runs (16 atoms): 15 s (24 k-points) and 19 s (96 k-points) on 4 vCPUs (Intel Xeon).", "r²SCAN single point with band energies, 2 runs (16 atoms, 24 k-points): 5 s (bands at 30 k-points) and 9 s (bands at 60 k-points) on 16 vCPUs (Intel Xeon).", "r²SCAN+SOC single point with band energies (16 atoms, 24 k-points, with a search for the band edges over many further k-points): 11 s on 16 vCPUs (Intel Xeon).", "Together these used 8.9 vCPU-minutes."]}}